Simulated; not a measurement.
{"material": "amorphous Ga₂O₃", "defect": "Mo in place of Ga", "method": "These results are calculated by density functional theory, in the hybrid HSE06 unless a key names another functional. The film is modelled by 6 periodic cells, with no surface, which were chosen from 8 for a low energy and a wide gap. First the learned potential PET-MAD-S 1.6 quenched them from the melt at about 50 K/ps, with springs to keep hot anions from pairing. r²SCAN then aged each by keeping whichever of over 100 local disturbances lowered it, and r²SCAN+rVV10 relaxed it to zero stress. Plain r²SCAN then relaxed its atoms once more. Each site is a random Ga atom of a cell. The film only relaxes about the defect, and isn't melted or annealed with it, so an impurity that was there during growth may be bonded otherwise. Our plane-wave PAW DFT code relaxed each charge at fixed volume and spin, first in r²SCAN (500 eV) from distorted starts and from the neighbouring charges' structures, and then in HSE06 (450 eV) from the best of those, at the k-point (¼, ¼, ¼), with Γ too for the band edges. Spin–orbit coupling and zero-point motion are left out. Charged cells have Kumagai and Oba's correction, and vertical levels that of Gake et al., both in our own code, with the film's dielectric constants from perturbation theory in r²SCAN, at Γ in one to three of its cells.", "known_error": "In our tests, mostly on vacancies, H and main-group guests in oxides and nitrides, a site's thermodynamic level in HSE06 moved by 0.05 eV in VASP at the same structures (root mean square), by 0.2 in a cell four times as large, and by 0.2 with 60% more starts, which moved a mean of six sites by 0.1. Most hardly moved, and a few by 1 eV or more. Those starts moved HSE06's vertical levels by 0.4 eV, and formation energies in both HSE06 and r²SCAN by 0.2, apart from two sites in Si₃N₄. Where we compared them, HSE06's gaps of such cells lay from about 1.5 eV under measured ones (SiO₂ and AlN) to about 1 over (Nb₂O₅), so whether a level near an edge is in a real film's gap isn't settled.", "check_against_measurements": "In HSE06, eleven vertical levels in amorphous oxides were 0.9 eV from measured absorption, photoemission and detrapping energies (root mean square), which misses our bar of 0.6, though an absorption also has the attraction that these leave out. The error in a change was 1.2 eV, against 2.1 for predicting none. HSE06's thermodynamic levels in two silicate glasses failed against redox potentials in melts: under 80% of pairs were in order, and changes were worse than predicting none. A melt compensates each charge and these cells don't, and the errors follow the defect's charge, by about 1 eV for each unit.", "definitions": "A level is the Fermi level at which two relaxed charges are equal in energy, whatever barrier lies between them. A vertical level keeps the atoms of its first charge, and has no attraction between electron and hole. Each method's edges are its own highest filled and lowest empty levels of the same cell with nothing added. They can be tail states, and they and the film's own traps can lie on the miscoordinated atoms that a fast quench leaves. U is the level at which a charge gains an electron less that at which it loses one. It is given only at sites where every carrier is on or beside the defect, and the spin on the Mo changes in both steps with no bond between anions made or broken, so its mean needn't be the difference of the mean levels. A carrier counts as spread if under about half of it lies in a sphere of 15 atoms' volume. So small a cell can't hold a shallow, hydrogen-like state. A state with no unpaired electron is spin-restricted. Each method has its own state of each charge, which is the lowest that it found, except that one with a spread carrier has to be 0.7 eV lower to count, and one with a carrier trapped elsewhere 0.5 eV. Charges that weren't tried can be lower, as the film itself can trap further carriers. A bond is any contact within 0.45 Å of the covalent radii's sum that no third atom bridges at over 80°. Formation energies have the Fermi level at the method's own valence edge, and exchange atoms with bcc Mo and α-Ga. They leave out what the glass itself gained, where undoing the defect shows a gain. If the Mo held all the change, its formal valence would be the charge plus 3. An atom's spin or share is that in its Voronoi cell.", "charges_tried": ["+3", "+2", "+1", "0", "−1"], "site": "5 of 6", "place_angstrom": [2.25, 4.35, 4.91], "bonds_of_the_Ga_that_was_there_in_r2scan": "O at 1.85, O at 1.93, O at 1.95, O at 1.95, O at 1.99 Å", "the_host_cells_atoms_by_number_of_bonds_in_r2scan": {"Ga": {"4": 17, "5": 22, "6": 3}, "O": {"2": 1, "3": 54, "4": 8}}, "structure_before_relaxing_made_from_the_r2scan_host": {"lattice_angstrom": [[10.882, 0.037, -0.084], [0.038, 10.499, -0.013], [-0.081, -0.012, 10.532]], "positions_angstrom": {"Ga1": [6.39, 2.27, 8.42], "Ga2": [7.03, 3.82, 4.78], "Ga3": [0.13, 8.71, 8.74], "Ga4": [3.5, 2.39, 10.21], "Ga5": [4.71, 9.32, 2.86], "Ga6": [4.74, 5.57, 3.38], "Ga7": [6.81, 8.85, 5.44], "Ga8": [7.49, 9.39, 2.06], "Ga9": [9.65, 9.71, 4.56], "Ga10": [5.75, 0.45, 0.28], "Ga11": [3.3, 2.16, 6.96], "Ga12": [8.71, 1.4, 6.09], "Ga13": [9.72, 4.22, 1.78], "Ga14": [6.18, 3.78, 1.15], "Ga15": [8.01, 6.52, 3.33], "Ga16": [10.08, 4.19, 5.67], "Ga17": [5.25, 7.58, 8.38], "Ga18": [0.63, 6.13, 3.08], "Ga19": [3.73, 9.44, 6.24], "Ga20": [4.33, 2.37, 3.46], "Ga21": [3.18, 7.29, 1.44], "Ga22": [5.77, 1.2, 5.47], "Ga23": [9.52, 2.74, 8.77], "Ga24": [3.07, 5.84, 9.56], "Ga25": [6.02, 7.25, 0.77], "Ga26": [4.87, 4.76, 6.8], "Ga27": [2.9, 10.19, 8.76], "Ga28": [0.58, 1.2, -0.06], "Ga29": [8.49, 0.08, 9.2], "Ga30": [8.65, 1.69, 1.49], "Ga31": [2.4, 0.4, 1.94], "Ga32": [0.32, 1.85, 3.88], "Ga33": [8.45, 7.88, 9.49], "Ga34": [7.88, 5.08, 9.71], "Ga35": [0.38, 5.89, -0.16], "Ga36": [10.35, 8.97, 1.28], "Ga37": [7.83, 6.4, 6.58], "Ga38": [0.29, 7.05, 6.09], "Ga39": [1.63, 9.01, 3.83], "Ga40": [1.24, 3.59, 8.26], "Ga41": [2.48, 4.13, 1.76], "O42": [3.3, 8.77, 4.62], "O43": [4.2, 0.75, 2.54], "O44": [6.68, 0.57, 9.2], "O45": [1.09, 10.23, 9.18], "O46": [3.31, 4.25, 0.1], "O47": [1.93, 6.86, 0.17], "O48": [5.47, 10.03, 6.07], "O49": [6.59, 7.87, 9.62], "O50": [7.78, 3.4, 8.97], "O51": [6.71, 4.86, 6.34], "O52": [6.95, 1.89, 6.66], "O53": [4.81, 3.92, 2.36], "O54": [4.06, 1.87, 5.28], "O55": [8.02, 7.46, 4.92], "O56": [10.19, 2.4, 2.28], "O57": [9.59, 5.05, 0.06], "O58": [0.23, 2.86, 9.76], "O59": [0.67, 10.34, 1.18], "O60": [6.36, 7.61, 6.83], "O61": [7.96, 3.42, 1.56], "O62": [9.43, 1.32, -0.16], "O63": [10.18, 0.94, 4.99], "O64": [4.86, 3.08, 7.71], "O65": [0.5, 3.53, 4.64], "O66": [2.97, 9.03, 2.12], "O67": [3.84, 8.72, 7.99], "O68": [7.64, 7.46, 1.82], "O69": [0.21, 8.63, 5.06], "O70": [11.5, 7.93, 2.47], "O71": [10.33, 7.66, 10.18], "O72": [4.34, 5.92, 8.11], "O73": [3.88, 0.43, 10.1], "O74": [8.68, 3.15, 5.12], "O75": [9.2, 9.07, 8.25], "O76": [1.01, 7.71, 7.57], "O77": [4.12, 4.98, 5.07], "O78": [0.69, 4.83, 1.65], "O79": [2.37, 3.75, 6.66], "O80": [9.24, 1.18, 7.84], "O81": [6.21, 2.33, 4.04], "O82": [9.22, -0.9, 2.78], "O83": [6.7, 5.23, 3.6], "O84": [2.81, 5.82, 2.65], "O85": [6.5, 5.37, 0.25], "O86": [10.45, 3.56, 7.34], "O87": [1.27, 6.02, 4.84], "O88": [5.7, 9.27, 1.15], "O89": [4.94, 7.18, 2.47], "O90": [2.6, 3.2, 3.38], "O91": [2.5, 2.25, 8.68], "O92": [1.51, 0.41, 3.61], "O93": [8.66, 9.34, 0.27], "O94": [6.35, 9.35, 3.68], "O95": [9.68, 5.94, 6.08], "O96": [2.8, 0.35, 7.02], "O97": [7.14, 0.73, 1.64], "O98": [4.34, 7.11, -0.1], "O99": [8.36, 6.29, 8.43], "O100": [9.62, 5.59, 3.08], "O101": [5.41, 2.44, 10.53], "O102": [2.17, 1.97, 0.94], "O103": [1.34, 5.28, 8.9], "O104": [8.18, 10.11, 5.59], "Mo105": [2.25, 4.35, 4.91]}}, "gap_in_hse06_ev": 3.75, "gap_in_r2scan_ev": 2.52, "levels": [{"charges": "+3/+2", "above_valence_edge_in_hse06_ev": 1.8, "below_conduction_edge_in_hse06_ev": 1.96, "above_valence_edge_in_r2scan_ev": 1.14}, {"charges": "+2/+1", "above_valence_edge_in_hse06_ev": 2.17, "below_conduction_edge_in_hse06_ev": 1.58, "above_valence_edge_in_r2scan_ev": 1.48}, {"charges": "+1/0", "above_valence_edge_in_hse06_ev": 3.6, "below_conduction_edge_in_hse06_ev": 0.16, "above_valence_edge_in_r2scan_ev": 2.76}, {"charges": "0/−1", "above_valence_edge_in_hse06_ev": 4.98, "below_conduction_edge_in_hse06_ev": -1.23, "above_valence_edge_in_r2scan_ev": 3.75, "notes_on_hse06": ["Here it lies above the conduction edge, so charge −1 is at best metastable."]}], "vertical_levels": [{"from_charge": "+3", "to_charge": "+2", "above_valence_edge_in_hse06_ev": 2.94, "below_conduction_edge_in_hse06_ev": 0.81}, {"from_charge": "+2", "to_charge": "+3", "above_valence_edge_in_hse06_ev": 0.26, "below_conduction_edge_in_hse06_ev": 3.5}, {"from_charge": "+2", "to_charge": "+1", "above_valence_edge_in_hse06_ev": 3.45, "below_conduction_edge_in_hse06_ev": 0.3}, {"from_charge": "+1", "to_charge": "+2", "above_valence_edge_in_hse06_ev": 1.01, "below_conduction_edge_in_hse06_ev": 2.74}, {"from_charge": "0", "to_charge": "+1", "above_valence_edge_in_hse06_ev": 2.34, "below_conduction_edge_in_hse06_ev": 1.41}, {"from_charge": "−1", "to_charge": "0", "above_valence_edge_in_hse06_ev": 2.17, "below_conduction_edge_in_hse06_ev": 1.58}], "u_by_charge_in_hse06_ev": {"+2": 0.38, "+1": 1.42, "0": 1.38}, "states_in_hse06": [{"charge": "+3", "unpaired_electrons": 0, "lowest_of_the_charges_tried_at_fermi_levels": "below 1.80 eV", "formation_energy_in_r2scan_ev": -3.41, "correction_included_in_hse06_ev": 1.47, "bonds_of_the_added_Mo": "O at 1.73, O at 1.84, O at 1.94, O at 1.98, O at 1.99, O at 2.08 Å", "unpaired_electrons_tried_in_either_method": [0], "starts": {"HSE06": 1, "r²SCAN": 8}, "largest_force_ev_per_angstrom": 0.026, "relaxed_positions_of_atoms_that_moved_over_0.15_angstrom": {"Ga3": [0.01, 8.76, 8.6], "Ga5": [4.55, 9.34, 2.91], "Ga6": [4.88, 5.44, 3.38], "Ga9": [9.42, 9.57, 4.49], "Ga13": [9.75, 4.1, 1.9], "Ga17": [5.25, 7.67, 8.14], "Ga18": [0.51, 6.16, 2.91], "Ga19": [3.7, 9.58, 6.14], "Ga20": [4.63, 2.2, 3.57], "Ga21": [3.06, 7.39, 1.38], "Ga22": [6.1, 1.03, 5.59], "Ga24": [3.35, 5.68, 9.48], "Ga25": [5.84, 7.26, 0.71], "Ga28": [0.42, 1.06, -0.21], "Ga30": [8.54, 1.59, 1.55], "Ga32": [0.14, 1.73, 4.0], "Ga33": [8.26, 7.95, 9.48], "Ga34": [7.98, 5.03, 10.03], "Ga35": [0.38, 6.11, -0.23], "Ga37": [7.88, 6.22, 6.89], "Ga38": [0.13, 7.1, 6.01], "Ga39": [1.5, 9.1, 3.87], "Ga40": [1.23, 3.68, 8.5], "Ga41": [2.38, 4.1, 1.64], "O46": [3.51, 4.29, 0.16], "O47": [1.64, 6.26, 1.17], "O49": [6.4, 7.88, 9.54], "O51": [6.82, 4.77, 6.41], "O52": [7.07, 1.94, 6.83], "O53": [4.91, 3.73, 2.47], "O54": [4.36, 1.78, 5.39], "O55": [8.34, 7.87, 4.63], "O56": [9.95, 2.3, 2.5], "O57": [9.8, 5.08, 0.22], "O60": [6.55, 7.51, 6.74], "O61": [7.97, 3.43, 1.39], "O63": [10.15, 0.75, 5.11], "O65": [0.57, 3.37, 4.9], "O67": [3.76, 8.7, 7.85], "O68": [7.51, 7.45, 1.74], "O70": [11.32, 8.05, 2.58], "O71": [10.57, 7.86, 10.18], "O72": [4.5, 5.94, 8.05], "O74": [8.82, 3.13, 5.22], "O76": [0.8, 7.53, 7.6], "O78": [0.71, 4.32, 2.36], "O79": [2.54, 3.9, 6.5], "O80": [9.38, 1.2, 7.92], "O81": [6.46, 2.23, 4.13], "O82": [9.12, -0.69, 2.66], "O83": [6.77, 5.31, 3.73], "O84": [2.91, 5.28, 3.16], "O86": [10.51, 3.78, 7.53], "O87": [1.08, 5.92, 4.8], "O88": [5.55, 9.2, 1.13], "O89": [4.7, 6.94, 2.29], "O90": [2.71, 2.92, 3.84], "O91": [2.55, 2.45, 8.64], "O94": [6.2, 9.13, 3.63], "O95": [9.53, 5.96, 6.04], "O97": [6.99, 0.68, 1.59], "O98": [3.98, 7.21, -0.2], "O99": [8.41, 6.27, 8.7], "O102": [2.38, 2.21, 1.11], "O103": [1.53, 5.39, 9.1], "O104": [7.91, 10.34, 5.43], "Mo105": [2.28, 4.34, 4.73]}}, {"charge": "+2", "unpaired_electrons": 1, "carriers": "on or beside the defect", "lowest_of_the_charges_tried_at_fermi_levels": "above 1.80 eV and below 2.17 eV", "formation_energy_in_r2scan_ev": -2.28, "correction_included_in_hse06_ev": 0.87, "bonds_of_the_added_Mo": "O at 1.83, O at 1.94, O at 1.96, O at 1.96, O at 2.04, O at 2.08 Å", "atoms_with_most_spin": [{"atom": "Mo105", "spin": 0.79}], "unpaired_electrons_tried_in_either_method": [1], "starts": {"HSE06": 2, "r²SCAN": 9}, "largest_force_ev_per_angstrom": 0.014, "relaxed_positions_of_atoms_that_moved_over_0.15_angstrom": {"Ga21": [3.26, 7.52, 1.27], "O47": [2.03, 6.55, 0.48], "O79": [2.45, 3.87, 6.5], "O84": [2.75, 5.45, 3.09], "O89": [4.78, 6.98, 2.28], "O90": [2.53, 3.03, 3.41], "O91": [2.51, 2.4, 8.62], "O94": [6.3, 9.2, 3.65], "O98": [4.29, 7.25, -0.29], "Mo105": [2.26, 4.39, 4.76]}}, {"charge": "+1", "unpaired_electrons": 2, "carriers": "on or beside the defect", "lowest_of_the_charges_tried_at_fermi_levels": "above 2.17 eV and below 3.60 eV", "formation_energy_in_r2scan_ev": -0.8, "correction_included_in_hse06_ev": 0.26, "bonds_of_the_added_Mo": "O at 1.93, O at 1.97, O at 1.98, O at 2.03, O at 2.07, O at 2.28 Å", "atoms_with_most_spin": [{"atom": "Mo105", "spin": 1.57}], "unpaired_electrons_tried_in_either_method": [0, 2], "starts": {"HSE06": 1, "r²SCAN": 13}, "largest_force_ev_per_angstrom": 0.031, "relaxed_positions_of_atoms_that_moved_over_0.15_angstrom": {"Ga5": [4.77, 9.45, 2.71], "Ga39": [1.52, 9.01, 3.94], "O42": [3.03, 8.56, 4.82], "O47": [1.96, 6.7, 0.39], "O48": [5.34, 10.0, 5.89], "O69": [0.05, 8.61, 5.08], "O84": [2.81, 5.64, 2.89], "Mo105": [2.33, 4.45, 4.78]}}, {"charge": "0", "unpaired_electrons": 3, "carriers": "on or beside the defect", "lowest_of_the_charges_tried_at_fermi_levels": "above 3.60 eV", "formation_energy_in_r2scan_ev": 1.97, "bonds_of_the_added_Mo": "O at 2.04, O at 2.06, O at 2.08, O at 2.10, O at 2.12, O at 2.25 Å", "atoms_with_most_spin": [{"atom": "Mo105", "spin": 2.37}, {"atom": "O87", "spin": 0.11, "from_the_added_atom_angstrom": 2.1, "bonds": "Ga at 1.84, Ga at 1.88, Mo at 2.08 Å"}, {"atom": "O79", "spin": 0.1, "from_the_added_atom_angstrom": 2.0, "bonds": "Ga at 1.86, Ga at 1.94, Mo at 2.04 Å"}], "other_minima": [{"uncorrected_energy_over_this_in_hse06_ev": 0.78, "unpaired_electrons": 1}], "unpaired_electrons_tried_in_either_method": [1, 3], "starts": {"HSE06": 3, "r²SCAN": 12}, "largest_force_ev_per_angstrom": 0.019, "relaxed_positions_of_atoms_that_moved_over_0.15_angstrom": {"Ga9": [9.66, 9.85, 4.51], "Ga18": [0.47, 6.15, 3.12], "Ga38": [0.2, 7.18, 6.12], "O47": [1.94, 6.73, 0.32], "O65": [0.43, 3.68, 4.5], "O77": [4.29, 5.05, 5.12], "O79": [2.23, 3.68, 6.56], "O84": [2.84, 5.62, 2.82], "O87": [1.19, 6.28, 4.85], "O90": [2.57, 2.95, 3.31], "Mo105": [2.3, 4.53, 4.71]}}, {"charge": "−1", "unpaired_electrons": 0, "carriers": "on or beside the defect", "formation_energy_in_r2scan_ev": 5.71, "correction_included_in_hse06_ev": -0.01, "bonds_of_the_added_Mo": "O at 1.72, O at 2.05, O at 2.15, O at 2.17, O at 2.27, O at 2.42, Ga at 2.63 Å", "shortest_new_or_shortened_unbridged_contacts_between_the_films_cations": ["Ga18–Ga38 at 2.79 Å"], "other_minima": [{"uncorrected_energy_over_this_in_hse06_ev": -0.5, "unpaired_electrons": 4, "carriers": "some away from the defect"}, {"uncorrected_energy_over_this_in_hse06_ev": -0.49, "unpaired_electrons": 2, "carriers": "some away from the defect"}], "unpaired_electrons_tried_in_either_method": [0, 2, 4], "starts": {"HSE06": 3, "r²SCAN": 15}, "largest_force_ev_per_angstrom": 0.031, "relaxed_positions_of_atoms_that_moved_over_0.15_angstrom": {"Ga9": [9.8, 9.79, 4.53], "Ga18": [0.41, 6.13, 3.3], "Ga32": [0.46, 1.99, 3.87], "Ga38": [0.44, 6.91, 5.98], "O42": [3.42, 9.02, 4.53], "O47": [1.97, 6.78, 0.3], "O65": [0.47, 3.72, 4.59], "O77": [4.31, 4.7, 5.05], "O79": [2.24, 3.81, 6.55], "O84": [2.89, 5.71, 2.85], "O87": [2.63, 6.58, 5.44], "O100": [9.48, 5.57, 3.03], "Mo105": [2.19, 5.01, 4.89]}}]}